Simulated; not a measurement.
{"fragment": "OCHNCHCO", "formula": "C3H2NO2", "face": "Cu(111)", "about": "Part of a network of reactions for the thermal atomic layer deposition of Cu on itself. The slab was cut from the crystal at rev-vdW-DF2's lattice (a = 3.608 Å), and is 6.2 Å thick, with its lowest 50% of atoms held. In rev-vdW-DF2's tests of this slab with Cl, CO and an adatom, a finer k-mesh than the energies' moved an energy of adsorption by up to 0.02 eV (1.4%), a wider cell (where the site was the same) by 0.03 eV (2.2%), and more held layers by 0.04 eV (3.0%), where the percentages are of those energies' mean size.", "method": "Plane-wave PAW DFT. rev-vdW-DF2 made the structures and vibrations, from starts that learned potentials proposed, and r²SCAN+rVV10, optB88-vdW and RPBE are single points on those structures. optB88-vdW is close kin to rev-vdW-DF2, so their agreement shows little, and RPBE has no dispersion, so it binds large fragments too weakly. A star marks what is adsorbed. Each fragment is alone in its cell on a clean face, where a film that grows is crowded and rough. Energies are electronic, with no zero-point energy unless they say so. The slab is Cu64, with its lowest 32 atoms held, in a cell of 0.90 nm² by 22.5 Å, with a dipole correction. Its k-mesh is 2×2 shifted for structures and 4×4 shifted for energies, which are extrapolated from a Gaussian smearing of 0.2 eV. Each energy had a search for lower electronic states. rev-vdW-DF2's also tested for a magnet, and the other methods have spin only where it found one. Free molecules and solids were relaxed in rev-vdW-DF2 too, in cells and meshes of their own, and each method has one cutoff for them and the slab. Atoms count as bonded within 1.22 times the sum of their covalent radii plus 0.1 Å, and hollows of different stacking aren't told apart. Wavenumbers are with the slab held still, so by the reduced mass the stretch of a bond to one of its atoms is too low, by up to about half where that atom is much the lighter.", "search": "The learned potential PET-MAD relaxed 112 starts, which were made by docking it at random sites. It then tried 96 changes to the lowest. Another learned potential relaxed 144 more starts. DFT relaxed 3 of the proposed structures.", "known_errors": ["Against 9 binding energies of H, O and small molecules on Ru, Rh and Ir, derived from measurements, the mean absolute error was 0.33 eV (29% of the mean size) in rev-vdW-DF2, 0.49 (43%) in r²SCAN+rVV10, 0.33 (29%) in optB88-vdW and 0.29 (25%) in RPBE. In rev-vdW-DF2, all of them were too strong. RPBE's error is mostly that of NH₃ and two alkanes, which it binds too weakly or not at all. In rev-vdW-DF2, 7 differences between them of over 0.2 eV (0.61 on average) were 25% off, and 100% had the right sign. So rev-vdW-DF2 missed our pass mark (0.2 eV and 25%, with differences under 50% off and 85% right in sign). Trends between faces are barely tested. No measured case had a halogen, a precursor or a large ligand, or was on Mo or a compound.", "A random 75 early fragments were searched again, about three times as hard and from another seed. In rev-vdW-DF2 that found a state over 0.1 eV lower (3% of a mean formation energy) in 6 of them, by at most 0.8 eV. The larger ones among them had had about 50 to 65 starts on PET-MAD, where later ones have 112."], "first_starts_that_became_something_else_on_PET-MAD": {"cyclo[C(O)CHNCHO]*": 8}, "formation_energy_eV": {"reaction": "2 H2O(g) + 3 CH4(g) + NH3(g) → OCHNCHCO* + 8.5 H2(g)", "rev-vdW-DF2": 5.7, "r²SCAN+rVV10": 6.05, "optB88-vdW": 5.5, "RPBE": 7.51, "range": "2.01 eV, 32% of their mean size (0.55 eV without RPBE)", "signs": "agree"}, "in_rev-vdW-DF2": {"bonded": "O to 1 Cu (×2); C to 2 Cu; N to 1 Cu", "bonds_to_the_slab_Å": {"O1–Cu(s)": [2.02], "C2–Cu(s)": [2.04, 2.11], "N5–Cu(s)": [1.98], "O8–Cu(s)": [2.01]}, "own_bonds_Å": {"O1–C2": 1.3, "C2–C3": 1.4, "C3–H4": 1.1, "C3–N5": 1.38, "N5–C6": 1.33, "C6–H7": 1.1, "C6–O8": 1.27}, "bader_charge_e": -1.13, "bader_charges_e": {"O1": -1.04, "C2": 0.42, "C3": 0.38, "H4": 0.06, "N5": -1.21, "C6": 1.32, "H7": 0.06, "O8": -1.12}, "work_function_eV": {"clean": 5.02, "with_it": 4.79}, "d_band_centre_of_the_bonded_atoms_when_clean_eV": -2.44, "largest_move_of_a_slab_atom_Å": 0.14, "wavenumbers_cm-1": "60 112 115 134 237 262 276 298 336 350 455 505 714 729 905 1055 1167 1213 1299 1341 1388 1474 2941 3014", "poses_and_their_eV_above_it_on_the_structures_mesh": [["O to 1 Cu (×2); C to 2 Cu; N to 1 Cu", 0.0], ["N to 2 Cu; O to 1 Cu", 0.36]], "structure_Å": "O1 0.00 0.00 1.98; C2 1.14 -0.50 1.62; C3 2.27 -0.66 2.42; H4 2.25 -0.31 3.46; N5 3.42 -1.23 1.92; C6 4.53 -1.36 2.63; H7 4.50 -1.14 3.71; O8 5.65 -1.72 2.13; Cu(s) -0.57 0.53 0.11; Cu(s) 0.82 -1.73 0.02; Cu(s) 2.06 0.52 0.01; Cu(s) 3.38 -1.74 0.01; Cu(s) 5.93 -1.73 0.14"}, "run_times": ["a search for a fragment's poses with the learned potential PET-MAD (72 atoms): 692 s on 16 vCPUs (AMD EPYC).", "relaxations with a learned potential, and not DFT (72 atoms): 32 s on one shared H100.", "rev-vdW-DF2 relaxation of a slab, 4 runs (64 to 72 atoms): 33 to 134 s each on 16 vCPUs (AMD EPYC).", "rev-vdW-DF2 single point on a slab, with a search for lower electronic states, 3 runs (64 to 72 atoms): 61 to 366 s each on 16 vCPUs (AMD EPYC, Intel Xeon).", "r²SCAN+rVV10 single point on a slab, with a search for lower electronic states, 2 runs (64 to 72 atoms): 156 to 582 s each on 16 vCPUs (AMD EPYC, Intel Xeon).", "optB88-vdW single point on a slab, with a search for lower electronic states, 2 runs (64 to 72 atoms): 51 to 273 s each on 16 vCPUs (AMD EPYC, Intel Xeon).", "RPBE single point on a slab, with a search for lower electronic states, 2 runs (64 to 72 atoms): 42 to 81 s each on 16 vCPUs (AMD EPYC).", "rev-vdW-DF2 force constants of an adsorbate by finite differences in the DFT code, 2 runs (72 atoms): 305 to 1,181 s each on 16 vCPUs (AMD EPYC, Intel Xeon)."]}